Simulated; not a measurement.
{"formula": "Na5Ni2(CO3)2(PO4)2", "space_group": "Pm", "property": "electric field gradients and quadrupole couplings", "method": {"name": "r²SCAN+U (U = 2.4 eV on Ni)", "program": "our DFT code", "known_error": "In our tests on 74 crystals, none a known magnet or with a U, 83 quadrupole couplings lay typically 10% from the measured ones, but small ones can be far off, and in four salts with nearly degenerate d orbitals Fe's Mössbauer splittings were mostly 1.6 to 3 times too large."}, "notes": ["The gradients are for atoms at rest. Vzz is the tensor's principal value of largest size. A coupling is the size of eQVzz/h, for the isotope's tabulated quadrupole moment Q (Stone, IAEA, INDC(NDS)-0833, 2021). A site's number counts its element's sites in the structure's order.", "The remaining notes are on the crystal's structure and ground state.", "In our tests on oxides of divalent Mn or Ni, the gap in r²SCAN with a U was mostly too narrow, by up to 1.8 eV.", "r²SCAN+U can choose the wrong magnetic order, or give one to a crystal that really has none."], "caution": "Some of these results are doubtful; see the notes after them.", "structure": {"cell": {"a": 5.043, "b": 6.611, "c": 8.783, "beta": 90.99}, "sites": [["Na", "1a", 0, 0, 0], ["Na", "2c", 0.0138, 0.2578, 0.6652], ["Na", "2c", 0.5216, 0.239, 0.1859], ["Ni", "1a", 0.5498, 0, 0.5705], ["Ni", "1b", 0.9854, 0.5, 0.2701], ["C", "1a", 0.494, 0, 0.8554], ["C", "1b", 0.05, 0.5, 1.0001], ["P", "1a", 0.0622, 0, 0.3379], ["P", "1b", 0.4812, 0.5, 0.5026], ["O", "1a", 0.2844, 0, 0.77], ["O", "1a", 0.3661, 0, 0.3638], ["O", "1a", 0.4791, 0, 1.0007], ["O", "1a", 0.721, 0, 0.7901], ["O", "1a", 0.9262, 0, 0.4916], ["O", "1b", 0.0713, 0.5, 0.8601], ["O", "1b", 0.1742, 0.5, 0.4635], ["O", "1b", 0.2463, 0.5, 0.0976], ["O", "1b", 0.6243, 0.5, 0.348], ["O", "1b", 0.8226, 0.5, 0.0685], ["O", "2c", 0.547, 0.3106, 0.5946], ["O", "2c", 0.984, 0.1856, 0.2389]], "relaxed_in": "r²SCAN+U (U = 2.4 eV on Ni)", "starting_structure": "a calculated one from the Alexandria database"}, "values": {"sites": {"Na1": {"Vzz_1e21_V_per_m2": 1.97, "asymmetry": 0.62, "Vzz_axis": "along b", "isotope": "23Na", "quadrupole_coupling_size_MHz": 4.96, "highest_NQR_line_MHz": 2.64}, "Na2": {"Vzz_1e21_V_per_m2": 0.68, "asymmetry": 0.72, "Vzz_axis": "at 89° to its shortest bond (to O)", "isotope": "23Na", "quadrupole_coupling_size_MHz": 1.72, "highest_NQR_line_MHz": 0.933}, "Na3": {"Vzz_1e21_V_per_m2": -0.83, "asymmetry": 0.74, "Vzz_axis": "towards a neighbouring O", "isotope": "23Na", "quadrupole_coupling_size_MHz": 2.08, "highest_NQR_line_MHz": 1.13}, "Ni1": {"Vzz_1e21_V_per_m2": 2.81, "asymmetry": 0.53, "isotope": "61Ni", "quadrupole_coupling_size_MHz": 11.0, "highest_NQR_line_MHz": 5.75}, "Ni2": {"Vzz_1e21_V_per_m2": -4.84, "asymmetry": 0.3, "isotope": "61Ni", "quadrupole_coupling_size_MHz": 19.0, "highest_NQR_line_MHz": 9.63}, "C1": {"Vzz_1e21_V_per_m2": 3.05, "asymmetry": 0.04}, "C2": {"Vzz_1e21_V_per_m2": 2.83, "asymmetry": 0.41}, "P1": {"Vzz_1e21_V_per_m2": -0.72, "asymmetry": 0.52}, "P2": {"Vzz_1e21_V_per_m2": -2.66, "asymmetry": 0.71}, "O1": {"Vzz_1e21_V_per_m2": 11.3, "asymmetry": 0.58, "isotope": "17O", "quadrupole_coupling_size_MHz": 6.98, "highest_NQR_line_MHz": 1.98}, "O2": {"Vzz_1e21_V_per_m2": 8.67, "asymmetry": 0.48, "isotope": "17O", "quadrupole_coupling_size_MHz": 5.37, "highest_NQR_line_MHz": 1.55}, "O3": {"Vzz_1e21_V_per_m2": 12.0, "asymmetry": 0.83, "isotope": "17O", "quadrupole_coupling_size_MHz": 7.4, "highest_NQR_line_MHz": 2.01}, "O4": {"Vzz_1e21_V_per_m2": 11.2, "asymmetry": 0.51, "isotope": "17O", "quadrupole_coupling_size_MHz": 6.93, "highest_NQR_line_MHz": 1.99}, "O5": {"Vzz_1e21_V_per_m2": 8.99, "asymmetry": 0.2, "isotope": "17O", "quadrupole_coupling_size_MHz": 5.56, "highest_NQR_line_MHz": 1.66}, "O6": {"Vzz_1e21_V_per_m2": -9.78, "asymmetry": 0.97, "isotope": "17O", "quadrupole_coupling_size_MHz": 6.05, "highest_NQR_line_MHz": 1.61}, "O7": {"Vzz_1e21_V_per_m2": 10.3, "asymmetry": 0.9, "isotope": "17O", "quadrupole_coupling_size_MHz": 6.41, "highest_NQR_line_MHz": 1.72}, "O8": {"Vzz_1e21_V_per_m2": 9.11, "asymmetry": 0.55, "isotope": "17O", "quadrupole_coupling_size_MHz": 5.64, "highest_NQR_line_MHz": 1.61}, "O9": {"Vzz_1e21_V_per_m2": 10.1, "asymmetry": 0.55, "isotope": "17O", "quadrupole_coupling_size_MHz": 6.22, "highest_NQR_line_MHz": 1.77}, "O10": {"Vzz_1e21_V_per_m2": -8.82, "asymmetry": 0.89, "isotope": "17O", "quadrupole_coupling_size_MHz": 5.46, "highest_NQR_line_MHz": 1.47}, "O11": {"Vzz_1e21_V_per_m2": 9.18, "asymmetry": 0.11, "isotope": "17O", "quadrupole_coupling_size_MHz": 5.68, "highest_NQR_line_MHz": 1.7}, "O12": {"Vzz_1e21_V_per_m2": 8.83, "asymmetry": 0.33, "isotope": "17O", "quadrupole_coupling_size_MHz": 5.47, "highest_NQR_line_MHz": 1.61}}}, "ground_state": {"method": "r²SCAN+U", "program": "our DFT code", "energy_above_hull_meV_per_atom": 21, "magnetic_order": "antiferromagnetic"}, "notes_on_the_results": {"notes": ["The gradient at Ni1 and Ni2 is less sure than the known error says. In our repeats of gradients over 0.3 × 10²¹ V/m² that passed our other checks, our DFT code's and VASP's sizes differed by over a quarter at 17 of 48 sites of Ni and 12 of 44 of Ir, against 4% of all others.", "The gradients are those of the magnetic state, whose order, uneven filling of the orbitals or slight distortion can give a site a gradient or an asymmetry that the structure's symmetry forbids. Where it makes a site's atoms differ, the largest is given. Vzz runs from −0.83 to −0.80 at Na3. An NQR line leaves out the hyperfine field of that order, which would split it.", "Where the asymmetry is near 1, Vzz's sign and axis say little.", "The remaining notes are on the crystal's structure and ground state.", "The electrons with a U may settle in several states, and this is the lowest that a search found in this cell."]}, "run_times": {"this_property": ["Our DFT code, r²SCAN+U single point with electric field gradients (50 atoms, 160 k-points, spin-polarised): 8.2 min on 16 vCPUs (Intel Xeon)."]}}